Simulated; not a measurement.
{"formula": "Sr2Pt3CuGe4", "space_group": "P-4m2", "property": "plasma frequency and Fermi velocity", "method": {"name": "r²SCAN", "program": "The DFT code and BoltzTraP2 26.3.1", "known_error": "In our tests on 28 metals, its plasma frequencies missed the measured ones by 13% in the median and were mostly too high, most of all in the magnets Fe and FeSn, at 1.7 and 2.6 times the measured."}, "notes": ["BoltzTraP2 interpolated the bands from 126 irreducible k-points. The sums over the Fermi surface are at 300 K, without spin–orbit coupling. The plasma frequency is Drude's, unscreened. All electrons are taken to have one mean free path λ, which isn't calculated. Correlations that make electrons heavier are left out."], "values": {"plasma_frequency_eV": 4.64, "rms_fermi_velocity_1e5_m_per_s": 6.27, "resistivity_times_mean_free_path_1e-16_ohm_m2": 15.0, "lowest_plasma_frequency_eV": 3.19, "highest_plasma_frequency_eV": 5.22, "resistivity_times_mean_free_path_along_best_axis_1e-16_ohm_m2": 11.7, "resistivity_times_mean_free_path_along_worst_axis_1e-16_ohm_m2": 34.7}, "structure": {"cell": {"a": 4.414, "c": 9.993}, "sites": [["Sr", "2g", 0, 0.5, 0.2496], ["Pt", "1a", 0, 0, 0], ["Pt", "2g", 0, 0.5, 0.6228], ["Cu", "1b", 0.5, 0.5, 0], ["Ge", "1c", 0.5, 0.5, 0.5], ["Ge", "1d", 0, 0, 0.5], ["Ge", "2g", 0, 0.5, 0.8769]], "relaxed_in": "r²SCAN", "starting_structure": "a calculated one from the Alexandria database"}, "ground_state": {"method": "r²SCAN", "program": "dft", "energy_above_hull_meV_per_atom": 6, "magnetic_order": "none"}, "notes_on_the_results": {"notes": ["The plasma frequency is 5.22 eV in the ab plane and 3.19 along c, with a root mean square of 4.64. On their own k-mesh, these sums have 0.41 states per eV and atom at the Fermi level.", "The resistivity times λ is 11.7 × 10⁻¹⁶ Ω m² in the ab plane and 34.7 along c, with a harmonic mean of 15.0."]}, "run_times": {"this_property": ["r²SCAN single point with band energies (10 atoms, 256 k-points, bands at 50 k-points): 29 s on 4 vCPUs (AMD EPYC).", "r²SCAN single point with band energies, 2 runs (10 atoms, 256 k-points): 16 s (bands at 126 k-points) and 33 s (bands at 320 k-points) on 16 vCPUs (AMD EPYC).", "BoltzTraP2, band interpolation and Boltzmann transport, 2 runs (10 atoms): 5 s (6 bands, 50 irreducible k-points) and 7 s (7 bands, 126 irreducible k-points) on 4 vCPUs (AMD EPYC).", "Together these used 16 vCPU-minutes."]}}